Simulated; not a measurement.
{"formula": "K2Ca6Si4O15", "space_group": "P2/c", "property": "electric field gradients and quadrupole couplings", "method": {"name": "r²SCAN", "program": "dft", "known_error": "In our tests on 74 crystals, 83 quadrupole couplings of various elements lay typically 10% from the measured ones, and within 25% four times in five, though small ones can be far off."}, "notes": ["The gradients are for atoms at rest. Vzz is the tensor's principal value of largest size. A coupling is the size of eQVzz/h, for the isotope's tabulated quadrupole moment Q (Stone, IAEA, INDC(NDS)-0833, 2021). A site's number counts its element's sites in the structure's order.", "The remaining notes are on the crystal's structure and ground state.", "The gap in r²SCAN is typically 20 to 30% too narrow, by our tests."], "caution": "Some of these results are doubtful; see the notes after them.", "structure": {"cell": {"a": 7.381, "b": 5.544, "c": 17.156, "beta": 90.33}, "sites": [["K", "4g", 0.0265, 0.2474, 0.417], ["Ca", "2e", 0, 0.7034, 0.25], ["Ca", "2f", 0.5, 0.6505, 0.25], ["Ca", "4g", 0.2455, 0.261, 0.5909], ["Ca", "4g", 0.4898, 0.2342, 0.4194], ["Si", "4g", 0.2241, 0.2114, 0.2369], ["Si", "4g", 0.2673, 0.2492, 0.9341], ["O", "2e", 0, 0.2574, 0.25], ["O", "4g", 0.0726, 0.252, 0.8876], ["O", "4g", 0.2464, 0.072, 0.7156], ["O", "4g", 0.2751, 0.0256, 0.9979], ["O", "4g", 0.2732, 0.3903, 0.1646], ["O", "4g", 0.2935, 0.4937, 0.9867], ["O", "4g", 0.3224, 0.3141, 0.3129], ["O", "4g", 0.4473, 0.2075, 0.8806]], "relaxed_in": "r²SCAN", "starting_structure": "a calculated one from the Open Quantum Materials Database"}, "values": {"sites": {"K": {"Vzz_1e21_V_per_m2": 2.11, "asymmetry": 0.37, "Vzz_axis": "at 66° to its shortest bond (to O)", "isotope": "39K", "quadrupole_coupling_size_MHz": 3.08, "highest_NQR_line_MHz": 1.58}, "Ca1": {"Vzz_1e21_V_per_m2": -1.21, "asymmetry": 0.75, "isotope": "43Ca", "quadrupole_coupling_size_MHz": 1.19, "highest_NQR_line_MHz": 0.24}, "Ca2": {"Vzz_1e21_V_per_m2": -2.55, "asymmetry": 0.82, "isotope": "43Ca", "quadrupole_coupling_size_MHz": 2.51, "highest_NQR_line_MHz": 0.5}, "Ca3": {"Vzz_1e21_V_per_m2": -1.88, "asymmetry": 0.25, "isotope": "43Ca", "quadrupole_coupling_size_MHz": 1.86, "highest_NQR_line_MHz": 0.395}, "Ca4": {"Vzz_1e21_V_per_m2": -2.25, "asymmetry": 0.63, "isotope": "43Ca", "quadrupole_coupling_size_MHz": 2.22, "highest_NQR_line_MHz": 0.456}, "Si1": {"Vzz_1e21_V_per_m2": 4.53, "asymmetry": 0.54}, "Si2": {"Vzz_1e21_V_per_m2": 1.41, "asymmetry": 0.95}, "O1": {"Vzz_1e21_V_per_m2": 8.23, "asymmetry": 0.3, "isotope": "17O", "quadrupole_coupling_size_MHz": 5.1, "highest_NQR_line_MHz": 1.5}, "O2": {"Vzz_1e21_V_per_m2": 4.72, "asymmetry": 0.22, "isotope": "17O", "quadrupole_coupling_size_MHz": 2.92, "highest_NQR_line_MHz": 0.868}, "O3": {"Vzz_1e21_V_per_m2": 4.78, "asymmetry": 0.08, "isotope": "17O", "quadrupole_coupling_size_MHz": 2.96, "highest_NQR_line_MHz": 0.887}, "O4": {"Vzz_1e21_V_per_m2": 3.77, "asymmetry": 0.08, "isotope": "17O", "quadrupole_coupling_size_MHz": 2.34, "highest_NQR_line_MHz": 0.7}, "O5": {"Vzz_1e21_V_per_m2": 3.96, "asymmetry": 0.55, "isotope": "17O", "quadrupole_coupling_size_MHz": 2.45, "highest_NQR_line_MHz": 0.697}, "O6": {"Vzz_1e21_V_per_m2": 3.88, "asymmetry": 0.11, "isotope": "17O", "quadrupole_coupling_size_MHz": 2.4, "highest_NQR_line_MHz": 0.719}, "O7": {"Vzz_1e21_V_per_m2": 3.62, "asymmetry": 0.14, "isotope": "17O", "quadrupole_coupling_size_MHz": 2.24, "highest_NQR_line_MHz": 0.67}, "O8": {"Vzz_1e21_V_per_m2": 4.11, "asymmetry": 0.22, "isotope": "17O", "quadrupole_coupling_size_MHz": 2.54, "highest_NQR_line_MHz": 0.755}}}, "ground_state": {"method": "r²SCAN", "program": "dft", "energy_above_hull_meV_per_atom": 0, "magnetic_order": "none"}, "notes_on_the_results": {"notes": ["Where the asymmetry is near 1, Vzz's sign and axis say little."]}, "run_times": {"this_property": ["r²SCAN single point with electric field gradients (54 atoms, 60 k-points): 20 s on 16 vCPUs (AMD EPYC)."]}}